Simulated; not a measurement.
{"formula": "WMn2Ni9", "space_group": "P4/mmm", "property": "orbital make-up of the electronic states", "method": {"name": "r²SCAN, with Löwdin's projections of the states", "program": "our DFT code", "known_error": "In our tests on 61 crystals, our DFT code and VASP agreed within 0.05 eV on a centre and 1 point on a share nine times in ten, but another choice of orbitals often changes a share by 10 to 60% of itself, and typically moves a centre by 0.1 eV, or by 0.3 for an early metal's d and 0.7 for a metal's p."}, "notes": ["Our DFT code projects the states on free atoms' orbitals, made orthogonal by Löwdin's method, and our own script averages over energy, so counts and shares are approximate.", "A shell's centre is the mean energy of the middle 80% of its filled states, over all its element's atoms, and its marks are the means around their 10% and 90% points. Its count includes its share of the bonds, so a formally empty shell has one too.", "Energies are from the Fermi level, and states are counted down to −12 eV, or −17 for W 5d. A shell may have gaps between its marks, so its centre is a mean and needn't be a level. Weight in a distant band can pull a mark far out, and the centre too.", "Densities of states are of both spins, and are converged to about 5%, except beside narrow peaks and in dips. Those at the Fermi level are averaged over about 0.1 eV, so beside a steep edge they take in its tail.", "The rest of the states lies in shells that aren't named, such as most elements' outer s, or in no orbital, as between the atoms. Most metals' empty p shells aren't projected on, so their neighbours' counts and shares take in part of that weight.", "These states are calculated without spin–orbit coupling, which would split W 5d.", "The remaining notes are on the crystal's structure and ground state.", "r²SCAN can give a metal moments that are too large, or that the real one lacks, and can choose the wrong order."], "structure": {"cell": {"a": 3.57, "c": 10.709}, "sites": [["W", "1a", 0, 0, 0], ["Mn", "2g", 0, 0, 0.3382], ["Ni", "1c", 0.5, 0.5, 0], ["Ni", "2e", 0, 0.5, 0.5], ["Ni", "2h", 0.5, 0.5, 0.3325], ["Ni", "4i", 0, 0.5, 0.1657]], "relaxed_in": "r²SCAN", "starting_structure": "a calculated one from the Alexandria database"}, "values": {"filled_shells": {"W 5d": {"electrons_per_atom": 5.1, "centre_eV": -3.93, "lower_mark_eV": -5.8, "upper_mark_eV": -1.1}, "Mn 3d": {"electrons_per_atom": 5.7, "centre_eV": -2.7, "lower_mark_eV": -4.7, "upper_mark_eV": -0.9}, "Ni 3d": {"electrons_per_atom": 8.8, "centre_eV": -2.33, "lower_mark_eV": -4.3, "upper_mark_eV": -0.9}}, "states_at_the_fermi_level_per_eV_per_atom": 0.55, "mean_states_per_eV_per_atom_in_ranges_from_the_fermi_level": {"−1.5 to 0 eV": 1.49, "−0.3 to 0 eV": 0.49, "0 to 0.3 eV": 0.53, "0 to 1.5 eV": 0.66}, "shares_at_the_fermi_level_percent": {"Ni 3d": 75, "W 5d": 10, "Mn 3d": 3, "the rest": 11}, "states_at_the_fermi_level_per_eV_per_atom_of_its_element": {"W 5d": 0.68, "Mn 3d": 0.11, "Ni 3d": 0.55}}, "ground_state": {"method": "r²SCAN", "program": "our DFT code", "energy_above_hull_meV_per_atom": 18, "magnetic_order": "antiferromagnetic"}, "notes_on_the_results": {"notes": ["Within 1.5 eV of the Fermi level the density of states, per eV and atom and averaged over about 0.1 eV, is highest (2.55) at the lower end of that range. Within 1.5 eV of the Fermi level it is lowest (0.39) at +1.40 eV."]}, "run_times": {"this_property": ["Our DFT code, r²SCAN single point with density of states (24 atoms, 300 k-points, 972-point k-mesh for the density of states, spin-polarised): 3.2 min on 16 vCPUs (Intel Xeon)."]}}